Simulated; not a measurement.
{"fragment": "Mo(PF3)6", "formula": "MoP6F18", "covered_by": "CO*, 14 in the cell, or 8.0 a nm²", "face": "Mo(110)", "about": "Part of a network of reactions for the thermal atomic layer deposition of Mo on itself. The slab was cut from the crystal at rev-vdW-DF2's lattice (a = 3.149 Å), and is 6.7 Å thick, with its lowest 50% of atoms held. In rev-vdW-DF2's tests of this slab with Cl, CO and an adatom, a finer k-mesh than the energies' moved an energy of adsorption by up to 0.03 eV (1.5%), a wider cell (where the site was the same) by 0.02 eV (0.8%), and more held layers by 0.02 eV (0.9%), where the percentages are of those energies' mean size. ", "method": "Plane-wave PAW DFT in our DFT code. rev-vdW-DF2 made the structures and vibrations, from starts that learned potentials proposed, and r²SCAN+rVV10, optB88-vdW and RPBE are single points on those structures. optB88-vdW is close kin to rev-vdW-DF2, so their agreement shows little. RPBE has no dispersion, so it binds large fragments too weakly, to the slab and to each other. A star marks what is adsorbed. Energies are electronic, with no zero-point energy unless they say so. PET-MAD ran with D3 dispersion. The slab is Mo100, with its lowest 50 atoms held, in a cell of 1.75 nm² by 30 Å, with a dipole correction. Its k-mesh is 2×2 shifted for structures and 3×3 for energies, which are extrapolated from a Gaussian smearing of 0.2 eV. Each energy had a search for lower electronic states. rev-vdW-DF2's also tested for a magnet, and the other methods have spin only where it found one. In a bond or a structure the slab's atoms are marked (s) and the layer's (l), and z is from the slab's highest atom under the layer alone. Atoms count as bonded within 1.22 times the sum of their covalent radii plus 0.1 Å, and hollows of different stacking aren't told apart. Wavenumbers are with the slab held still, so by the reduced mass the stretch of a bond to one of its atoms is too low, by up to about half where that atom is much the lighter. The layer is held still too, so the stretch of a heavy atom's bond to one of its light atoms can be several times too low. The layer's copies are spectators, and whatever the equation names is added to them. Every structure has that same count, which stay whole on the slab but are arranged anew, and its energy is taken against the layer alone, as its own search arranged it, which needn't be the lowest way. What is added can squeeze the spectators into the rest of a small cell, which can cost more than on a wide face at this coverage. Only a metal atom that is added, bare or in a complex, may bond to spectators, and not if one of its ligands is their like. Any other bond to one counts as another species, and so as another step. Whether such a layer would form, or last at a process's temperature, isn't tested here.", "the_layer_alone_in_rev-vdW-DF2": {"copies_by_their_bonds": {"C to 2 Mo": 7, "C to 3 Mo": 5, "C to 3 Mo; O to 1 Mo": 1, "C to 3 Mo; O to 2 Mo": 1}}, "known_errors": ["Against 9 binding energies of H, O and small molecules on Ru, Rh and Ir, derived from measurements, the mean absolute error was 0.33 eV (29% of the mean size) in rev-vdW-DF2, 0.49 (43%) in r²SCAN+rVV10, 0.33 (29%) in optB88-vdW and 0.29 (25%) in RPBE. In rev-vdW-DF2, all of them were too strong. RPBE's error is mostly that of NH₃ and two alkanes, which it binds too weakly or not at all. In rev-vdW-DF2, 7 differences between them of over 0.2 eV (0.61 on average) were 25% off, and 100% had the right sign. So rev-vdW-DF2 missed our pass mark (0.2 eV and 25%, with differences under 50% off and 85% right in sign). Trends between faces are barely tested. No measured case had a halogen, a precursor or a large ligand, or was on Mo or a compound.", "In all 26 whole reactions that were checked against tabulated enthalpies (of metal halides, carbonyls and RuO₄), all four methods put the way from the gaseous precursor to the film too far uphill, by a mean 1.6 to 1.9 eV a molecule (47% to 57% of the mean size). Their spread doesn't show this error, and how it's shared among the steps is unknown.", "That check is of clean faces. Among spectators only two values were checked, water's binding among O on Ru and CO's barrier to burning among O on Rh (with 0.44 of a layer, against the measured 0.5), and the mean absolute error was 0.18 eV (20% of the mean size) in rev-vdW-DF2, 0.33 (37%) in r²SCAN+rVV10, 0.18 (21%) in optB88-vdW and 0.27 (30%) in RPBE. These are too few for a pass.", "A lower arrangement may exist. A fragment that is no step's reactant has seldom had such a start.", "Of 161 random states and tops on covered faces, a search twice as long from another seed found one lower by over 0.1 eV for 29 (18%), by 1.12 eV at most, and only a higher one for 25. It found one for 1 of the 2 that had none.", "In 14 random cases with no spin in the narrower cells, VASP's r²SCAN+rVV10 gave the saddles' heights over their two ends within 0.008 eV of this program's on average (1.0% of their mean size), and 0.04 eV at worst."], "search": "The learned potential PET-MAD relaxed 56 starts, and then 32 changes to the lowest. The starts brought the free molecule down onto the layer or into a hole in it, or took its poses from the clean face, so a lower form may lie behind a barrier. Another learned potential relaxed the lowest again. DFT relaxed 4 of the proposed structures.", "reaction": "Mo(PF3)6(g) → Mo(PF3)6*", "its_energy_eV": {"covered": {"rev-vdW-DF2": -0.55, "r²SCAN+rVV10": -0.77, "optB88-vdW": -0.86, "RPBE": 0.39, "range": "1.25 eV, 195% of their mean size (0.31 eV without RPBE)", "signs": "differ, but only by RPBE's"}, "clean": {"rev-vdW-DF2": -0.44, "r²SCAN+rVV10": -0.66, "optB88-vdW": -0.65, "RPBE": 0.37}}, "rise_from_the_clean_face_eV": {"rev-vdW-DF2": -0.11, "r²SCAN+rVV10": -0.11, "optB88-vdW": -0.21, "RPBE": 0.02, "range": "0.23 eV, 204% of their mean size (0.10 eV without RPBE)", "signs": "too near zero to tell"}, "in_rev-vdW-DF2": {"bonded": "it lies clear of the slab", "bonded_on_the_clean_face": "no bond to the slab", "bonds_to_the_slab_Å": "none, and the nearest contact is 3.99 Å", "own_bonds_Å": {"Mo1–P3": 2.36, "F2–P3": 1.58, "P3–F4": 1.58, "P3–F5": 1.58, "Mo1–P7": 2.37, "F6–P7": 1.58, "P7–F8": 1.58, "P7–F9": 1.58, "Mo1–P11": 2.37, "F10–P11": 1.58, "P11–F12": 1.58, "P11–F13": 1.58, "Mo1–P15": 2.37, "F14–P15": 1.58, "P15–F16": 1.58, "P15–F17": 1.58, "Mo1–P19": 2.37, "F18–P19": 1.58, "P19–F20": 1.58, "P19–F21": 1.58, "Mo1–P23": 2.37, "F22–P23": 1.58, "P23–F24": 1.58, "P23–F25": 1.58}, "bader_charge_e": -0.02, "bader_charges_e": {"Mo1": 0.62, "F2": -0.79, "P3": 2.25, "F4": -0.8, "F5": -0.79, "F6": -0.79, "P7": 2.27, "F8": -0.79, "F9": -0.79, "F10": -0.79, "P11": 2.26, "F12": -0.79, "F13": -0.79, "F14": -0.79, "P15": 2.26, "F16": -0.79, "F17": -0.79, "F18": -0.79, "P19": 2.27, "F20": -0.79, "F21": -0.79, "F22": -0.79, "P23": 2.26, "F24": -0.8, "F25": -0.79}, "work_function_eV": {"the_layer_alone": 6.29, "with_it": 6.18}, "wavenumbers_cm-1": "6i 10 14 15 17 21 21 26 29 32 42 57 59 61 67 76 78 81 87 89 93 169 171 173 193 194 196 197 198 201 203 205 207 211 213 216 314 316 318 343 346 347 357 358 359 361 362 364 405 406 406 468 470 478 480 481 507 785 791 797 803 804 810 813 815 823 825 825 842 845 847 851 852 860 912", "to_the_nearest_spectators_Å": ["F12–O(l) 2.84", "F12–O(l) 2.90", "F4–O(l) 2.90"], "structure_Å": "Mo1 0.00 0.00 6.54; F2 2.56 -2.03 5.55; P3 1.52 -0.96 5.02; F4 0.98 -1.80 3.79; F5 2.55 -0.06 4.24; F6 -1.01 1.52 9.47; P7 -1.53 0.92 8.10; F8 -2.45 2.12 7.67; F9 -2.66 -0.01 8.70; F10 -0.31 3.37 6.03; P11 -0.10 2.00 5.28; F12 -1.24 2.17 4.19; F13 1.12 2.45 4.38; F14 3.29 0.51 7.37; P15 1.82 0.90 7.76; F16 2.02 2.47 7.81; F17 1.92 0.62 9.31; F18 1.49 -2.31 8.58; P19 0.16 -2.01 7.79; F20 -0.86 -2.33 8.95; F21 0.05 -3.38 7.02; F22 -2.43 -2.29 5.69; P23 -1.87 -0.85 5.36; F24 -1.83 -1.01 3.79; F25 -3.24 -0.07 5.45; O(l) -3.57 1.59 2.68; O(l) -1.85 4.44 2.51; O(l) 2.99 -1.48 1.72"}, "run_times": ["a search for a fragment's layers with the learned potential PET-MAD (166 atoms): 9,360 s on 16 vCPUs (AMD EPYC).", "anneals by molecular dynamics, and relaxations with a learned potential, and not DFT (128 atoms): 140 s on one shared H100.", "relaxations with a learned potential, and not DFT, 2 runs (128 to 153 atoms): 2 to 3 s each on one shared H100.", "rev-vdW-DF2 relaxation of a slab in our DFT code, 8 runs (128 to 153 atoms): 365 to 3,333 s each on 16 vCPUs (Intel Xeon).", "rev-vdW-DF2 single point on a slab in our DFT code, with a search for lower electronic states, 2 runs (128 atoms): 71 to 392 s each on 16 vCPUs (AMD EPYC).", "a search for a fragment's poses with the learned potential PET-MAD (125 atoms): 867 s on 16 vCPUs (AMD EPYC).", "a search for a fragment's poses among spectators with the learned potential PET-MAD (153 atoms): 1,425 s on 16 vCPUs (Intel Xeon).", "a run of our DFT code that needed more memory, 2 runs (128 to 153 atoms): 247 to 661 s each on 16 vCPUs (AMD EPYC, Intel Xeon).", "rev-vdW-DF2 single point on a slab in our DFT code, with a search for lower electronic states, 2 runs (128 to 153 atoms): 384 to 654 s each on 32 vCPUs (AMD EPYC, Intel Xeon).", "r²SCAN+rVV10 single point on a slab in our DFT code, with a search for lower electronic states, 2 runs (128 to 153 atoms): 390 to 696 s each on 16 vCPUs (AMD EPYC, Intel Xeon).", "optB88-vdW single point on a slab in our DFT code, with a search for lower electronic states, 2 runs (128 to 153 atoms): 145 to 258 s each on 16 vCPUs (AMD EPYC, Intel Xeon).", "RPBE single point on a slab in our DFT code, with a search for lower electronic states, 2 runs (128 to 153 atoms): 112 to 143 s each on 16 vCPUs (AMD EPYC).", "rev-vdW-DF2 force constants of an adsorbate by finite differences in our DFT code, 5 runs (153 atoms): 1,812 to 3,460 s each on 16 vCPUs (AMD EPYC, Intel Xeon)."]}